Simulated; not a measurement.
{"formula": "Ba3Pd3Cu", "space_group": "C2/m", "property": "plasma frequency and Fermi velocity", "method": {"name": "r²SCAN", "program": "The DFT code and BoltzTraP2 26.3.1", "known_error": "In our tests on 28 metals, its plasma frequencies missed the measured ones by 13% in the median and were mostly too high, most of all in the magnets Fe and FeSn, at 1.7 and 2.6 times the measured."}, "notes": ["BoltzTraP2 interpolated the bands from 163 irreducible k-points. The sums over the Fermi surface are at 300 K, without spin–orbit coupling. The plasma frequency is Drude's, unscreened. All electrons are taken to have one mean free path λ, which isn't calculated. Correlations that make electrons heavier are left out."], "structure": {"cell": {"a": 11.801, "b": 4.446, "c": 15.925, "beta": 109.67}, "sites": [["Ba", "4i", 0.0231, 0, 0.3907], ["Ba", "4i", 0.1012, 0, 0.9226], ["Ba", "4i", 0.2413, 0, 0.2328], ["Pd", "4i", 0.2969, 0, 0.4617], ["Pd", "4i", 0.3941, 0, 0.922], ["Pd", "4i", 0.4567, 0, 0.7634], ["Cu", "4i", 0.2705, 0, 0.6163]], "relaxed_in": "r²SCAN", "starting_structure": "a calculated one from the Alexandria database"}, "values": {"plasma_frequency_eV": 2.5, "rms_fermi_velocity_1e5_m_per_s": 4.57, "resistivity_times_mean_free_path_1e-16_ohm_m2": 39.0, "lowest_plasma_frequency_eV": 2.13, "highest_plasma_frequency_eV": 2.98, "resistivity_times_mean_free_path_along_best_axis_1e-16_ohm_m2": 29.5, "resistivity_times_mean_free_path_along_worst_axis_1e-16_ohm_m2": 49.5}, "ground_state": {"method": "r²SCAN", "program": "dft", "energy_above_hull_meV_per_atom": 50, "magnetic_order": "none"}, "notes_on_the_results": {"notes": ["The plasma frequency is 2.98 eV at 5° from the normal to the ab plane, 2.30 along b and 2.13 at 5° from a, with a root mean square of 2.50. On their own k-mesh, these sums have 0.32 states per eV and atom at the Fermi level.", "The resistivity times λ is 29.5 × 10⁻¹⁶ Ω m² at 6° from the normal to the ab plane, 43.7 along b and 49.5 at 6° from a, with a harmonic mean of 39.0."]}, "run_times": {"this_property": ["r²SCAN single point with band energies, 3 runs (14 atoms, 120 k-points): from 23 s (bands at 64 k-points) to 74 s (bands at 320 k-points) on 16 vCPUs (Intel Xeon), summing to 2.3 min.", "BoltzTraP2, band interpolation and Boltzmann transport, 2 runs (14 atoms, 4 bands): 2 s (64 irreducible k-points) and 3 s (163 irreducible k-points) on 4 vCPUs (AMD EPYC).", "Together these used 38 vCPU-minutes."]}}